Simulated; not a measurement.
{"formula": "Sr2Ir3O9", "space_group": "I23", "property": "electric field gradients and quadrupole couplings", "method": {"name": "r²SCAN", "program": "dft", "known_error": "These runs use the DFT code's usual PAW data, as the ground state did."}, "notes": ["The gradients are for atoms at rest. Vzz is the tensor's principal value of largest size. A coupling is the size of eQVzz/h, for the isotope's tabulated quadrupole moment Q (Stone, IAEA, INDC(NDS)-0833, 2021). A site's number counts its element's sites in the structure's order.", "Spin–orbit coupling is left out, which can move the gradients at and beside Ir. In our tests it moved some heavy elements' by next to nothing, and Bi's in Bi₂Se₃ by over half.", "The gradients are those of the magnetic state, whose order, uneven filling of the orbitals or slight distortion can give a site a gradient or an asymmetry that the structure's symmetry forbids. Where it makes a site's atoms differ, the largest is given. An NQR line leaves out the hyperfine field of that order, which would split it.", "The gradient at Ir depends on how its open d shell is filled, which spin–orbit coupling, left out here, can change. In our tests on four salts of Fe with nearly degenerate d orbitals, the splittings were mostly 1.6 to 3 times too large.", "The remaining notes are on the crystal's structure and ground state.", "Without a U, r²SCAN can turn an insulating oxide or halide with moments into a metal.", "r²SCAN can give a metal moments that are too large, or that the real one lacks, and can choose the wrong order."], "caution": "Some of these results are doubtful; see the notes after them.", "values": {"sites": {"Sr": {"Vzz_1e21_V_per_m2": 11.5, "asymmetry": 0.0, "isotope": "87Sr", "quadrupole_coupling_size_MHz": 84.8, "highest_NQR_line_MHz": 14.1}, "Ir": {"Vzz_1e21_V_per_m2": -28.4, "asymmetry": 0.82, "Vzz_axis": "along ⟨100⟩ (towards a neighbouring O)", "isotope": "191Ir", "quadrupole_coupling_size_MHz": 561, "highest_NQR_line_MHz": 310}, "O1": {"Vzz_1e21_V_per_m2": -13.3, "asymmetry": 0.28, "isotope": "17O", "quadrupole_coupling_size_MHz": 8.24, "highest_NQR_line_MHz": 2.43}, "O2": {"Vzz_1e21_V_per_m2": 10.8, "asymmetry": 0.7, "isotope": "17O", "quadrupole_coupling_size_MHz": 6.7, "highest_NQR_line_MHz": 1.86}}}, "structure": {"cell": {"a": 9.167}, "sites": [["Sr", "8c", 0.1963, 0.1963, 0.1963], ["Ir", "12e", 0.3634, 0.5, 0], ["O", "12d", 0.3316, 0, 0], ["O", "24f", 0.0179, 0.3472, 0.7148]], "relaxed_in": "r²SCAN", "starting_structure": "a guess, made by putting other elements into another crystal's structure, and relaxing or resizing it with learned potentials"}, "ground_state": {"method": "r²SCAN", "program": "dft", "energy_above_hull_meV_per_atom": 12, "magnetic_order": "ferromagnetic"}, "notes_on_the_results": {"notes": ["By Löwdin's projections in the DFT code, Ir's d orbitals hold 6.87 electrons, and dxy + dx²−y² − (dxz + dyz)/2 − dz² is −0.36, with z along the axis of Vzz. These counts move charge from anions to cations, so they compare only between sites with like neighbours, and to about 0.03 electron. A positive imbalance makes Vzz more positive, but uneven p orbitals, which aren't counted, often outweigh it.", "The gradient at Ir is less sure than the known error says.", "At Sr, O1 and O2, a coarser mesh of k-points may change the gradient by up to a quarter, or by 0.04 × 10²¹ V/m² where it is small.", "Where the asymmetry is near 1, Vzz's sign and axis say little."]}, "run_times": {"this_property": ["r²SCAN single point with electric field gradients (28 atoms, 256 k-points, spin-polarised): 5.0 min on 4 vCPUs (Intel Xeon).", "r²SCAN single point with electric field gradients on a coarser k-mesh as a check (28 atoms, 6×6×6 k-mesh, spin-polarised): 2.6 min on 4 vCPUs (Intel Xeon).", "r²SCAN single point (28 atoms, 256 k-points, spin-polarised): 56 s on 16 vCPUs (AMD EPYC).", "Together these used 45 vCPU-minutes."]}}